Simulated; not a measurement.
{"formula": "Na3Nd2DyTe6", "space_group": "C2/m", "property": "Bader charges", "method": {"name": "r²SCAN+rVV10, with Bader's analysis of the density", "program": "our DFT code", "known_error": "In our tests on ten compounds of lanthanides with 4f in the core, our DFT code's charge on the lanthanide was 0.03 to 0.08 e higher than VASP's, and no other element's differed by more."}, "notes": ["A Bader charge is not an oxidation state: in a salt it's usually smaller, and in an alloy it also counts how the atoms share the space.", "Our own script averages the atoms' charges, and gives any maximum of the density on a bond between two like atoms of a non-metal or metalloid to those atoms.", "The values leave out spin–orbit coupling.", "The remaining notes are on the crystal's structure and ground state.", "Nd and Dy are calculated as trivalent, with their 4f electrons held in the core, so those moments and levels are left out. Their PAW files are pslibrary's, regenerated with an added f projector that was set by agreement with VASP.", "The gap in r²SCAN+rVV10 is typically 20 to 30% too narrow, by our tests.", "With spin–orbit coupling a gap in r²SCAN+rVV10 is usually too narrow, so it needn't be nearer the real one than the gap without.", "The ground state's values with spin–orbit coupling are our DFT code's without it, plus the changes that VASP finds in r²SCAN, since our DFT code can't add it with our PAW files that hold 4f electrons in the core."], "caution": "The crystal's structure or ground state is in some doubt; see the notes after the results.", "values": {"mean_charges_e": {"Na": 0.86, "Nd": 1.77, "Dy": 1.79, "Te": -1.32}, "mean_basin_volumes_Å3": {"Na": 10.1, "Nd": 21.2, "Dy": 17.9, "Te": 49.3}}, "structure": {"cell": {"a": 7.747, "b": 13.419, "c": 7.869, "beta": 109.17}, "sites": [["Na", "2a", 0, 0, 0], ["Na", "4g", 0, 0.3309, 0], ["Nd", "4h", 0, 0.1663, 0.5], ["Dy", "2d", 0, 0.5, 0.5], ["Te", "4i", 0.2549, 0, 0.7405], ["Te", "8j", 0.2429, 0.3372, 0.7405]], "relaxed_in": "r²SCAN+rVV10", "starting_structure": "a calculated one from the Alexandria database"}, "ground_state": {"method": "r²SCAN+rVV10", "program": "our DFT code", "energy_above_hull_meV_per_atom": 2, "magnetic_order_without_4f_moments": "none"}, "notes_on_the_results": {"notes": ["The remaining notes are on the crystal's structure and ground state.", "The ground state's band edges weren't searched for again with spin–orbit coupling, so its gap with that may be too wide."]}, "run_times": {"this_property": ["Our DFT code, r²SCAN+rVV10 single point with Bader charges (12 atoms, 96 k-points): 18 s on 16 vCPUs (Intel Xeon)."]}}